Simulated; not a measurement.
{"formula": "BeSnAsP", "space_group": "I2_12_12_1", "property": "point defect", "of": {"defect": "O on As's site"}, "method": {"name": "HSE06 supercell at one k-point, with the atoms held where r²SCAN left them after a search in PBEsol, and corrected for its size", "program": "VASP 6.6.1, with our DFT code for the band gap and the permittivities, and pydefect 0.10.1 for the correction"}, "notes": ["Charges from +1 to −3 were calculated, in a supercell of 48 atoms whose images lie 10.3 Å apart. There, at one mean-value k-point, away from Γ, VASP relaxed 16 defect structures with PBEsol, and then, with r²SCAN, the best at each charge that the defect held. A relaxation stops, often at its first step in the second functional, once it is predicted to gain under 4 meV more in the first or 8 meV in the second, and that gain is counted. One that runs out of steps may have up to 50 meV left. The size correction (after Kumagai and Oba) uses a static permittivity of 12.4 to 12.6 by axis.", "Only the nearest neighbours are listed, so longer bonds may be left out."], "caution": "Some of these results are doubtful; see the notes after them.", "structure": {"cell": {"a": 5.509, "b": 5.508, "c": 11.087}, "sites": [["Be", "4c", 0, 0.25, 0.1321], ["Sn", "4c", 0, 0.25, 0.6268], ["As", "4b", 0.25, 0.443, 0], ["P", "4a", 0.2026, 0, 0.25]], "relaxed_in": "r²SCAN", "starting_structure": "a calculated one from the Open Quantum Materials Database"}, "values": {"host_band_gap_eV": 1.38, "stable_charges": [1, 0, -1, -2], "transition_levels": [{"charges": "+1/0", "above_valence_band_eV": 0.24, "below_conduction_band_eV": 1.14}, {"charges": "0/-1", "above_valence_band_eV": 0.24, "below_conduction_band_eV": 1.14}, {"charges": "-1/-2", "above_valence_band_eV": 1.25, "below_conduction_band_eV": 0.13}]}, "ground_state": {"method": "r²SCAN", "program": "our DFT code", "energy_above_hull_meV_per_atom": 8, "magnetic_order": "none"}, "notes_on_the_results": {"notes": ["VASP then ran HSE06 on five of the defect's structures and on the perfect cell, with the atoms held. Those are the states that were stable in r²SCAN or might become so, and the hybrid hasn't tested any other charge. The valence-band top is the perfect cell's highest level, moved by r²SCAN's step from its k-point to the true top, and the gap of 1.4 eV is HSE06's by our DFT code. These values leave out spin–orbit coupling, which narrows the ground state's gap by 0.04 eV.", "As the Fermi level rises through the gap, the defect's charge goes from +1 to 0, then −1, then −2. (+1/0) lies 0.24 eV above the valence-band top and 1.14 eV below the conduction-band bottom. (0/−1) lies 0.24 eV above the valence-band top and 1.14 eV below the conduction-band bottom. (−1/−2) lies 1.25 eV above the valence-band top and 0.13 eV below the conduction-band bottom.", "Counting from the valence-band top, the study from r²SCAN's energies, in the same gap, has (+1/0) at 0.17 eV; (0/−1) at 0.23 eV; (−1/−2) at 1.21 eV.", "At a charge of +1, it has 2 Be at 1.71 to 1.74 Å and 2 Sn at 2.42 to 2.48 Å, where As had 2 Be at 2.27 Å and 2 Sn at 2.59 Å. At a charge of 0, with one unpaired electron and 48% of the atoms' spin on one Sn and one O, it has 2 Be at 1.61 Å and 1 Sn at 2.33 Å, where As had 2 Be at 2.27 Å and 2 Sn at 2.59 Å (of which 1 Sn is now 2.92 Å away), and lies 0.4 Å off the site. At a charge of −1, it has 2 Be at 1.56 Å and 1 Sn at 2.40 Å, where As had 2 Be at 2.27 Å and 2 Sn at 2.59 Å (of which 1 Sn is now 3.07 Å away), and lies 0.7 Å off the site. At a charge of −2, with one unpaired electron and 64% of the atoms' spin on two Sn and two P, it has 2 Be at 1.50 Å, where As had 2 Be at 2.27 Å and 2 Sn at 2.59 Å (of which 2 Sn are now 2.88 to 2.97 Å away), and lies 0.9 Å off the site.", "That near the conduction-band bottom, and at so high a charge, (−1/−2) may not lie in the gap at all, given the error of the correction for the cell's size.", "The charge 0 is stable by only 0.01 eV, which is within this method's error, so it may not be stable at all.", "The remaining notes are on the crystal's structure and ground state.", "At its size, the gap in r²SCAN is typically 20 to 40% too narrow, by our tests, and can be under half the real one."], "on_the_method": {"known_error": "Twenty donors' levels were 0.13 eV from measured ones on average, but the eight deeper than 0.1 eV were 0.3 off and the worst 1.2."}}, "run_times": {"this_property": ["Our DFT code, r²SCAN single point (8 atoms, 48 k-points): 8 s on 4 vCPUs (AMD EPYC).", "Our DFT code, HSE06 single point with band energies (8 atoms, 5×5×5 k-mesh, bands at 4 k-points): 99 s on 16 vCPUs (AMD EPYC).", "Our DFT code, r²SCAN single point with band energies (8 atoms, 128 k-points, bands at 4 k-points): 10 s on 4 vCPUs (AMD EPYC).", "Our DFT code, r²SCAN DFPT Γ-point phonons, permittivity and Born charges with their ground state (8 atoms, 128 k-points, 432-point k-mesh for the density and further k-points of its own for the field's response): 3.2 min on 16 vCPUs (AMD EPYC).", "pydefect, finite-size charge corrections, 21 runs: 2 to 3 s each on 4 vCPUs, summing to 51 s.", "Its runs, timed or not, include those on the perfect crystal, and the semilocal search for the defect's structures."]}}